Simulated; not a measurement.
{"formula": "Sr2Ti2O5", "space_group": "Cc", "property": "magnetic ordering temperature, exchange couplings and magnons", "method": {"name": "r²SCAN linear response, with a classical Monte Carlo", "program": "The DFT code and UppASD 6.0.2", "known_error": "On insulators it came within a fifth of the measured ordering temperature for 10 of 16 in our first test, but within a quarter for only 3 of 11 in a second, where it gave 0.5 to 5 times the measured one."}, "notes": ["These values belong to the calculated collinear order, which may well not be the real one, and another order would have others.", "The spins are turned slightly, with all the electrons free to relax, and the energy is mapped on E = −Σ J e·e over pairs of unit vectors, so a positive J favours parallel spins.", "The response is on a k-mesh of 405 points, with 192 empty bands and a smearing of 0.1 eV.", "The response leaves out the U with which the crystal was relaxed.", "The Curie–Weiss temperature is much rougher than an ordering temperature, and can have the wrong sign where couplings compete.", "An element's sites are numbered as they come in the structure.", "The remaining notes are on the crystal's structure and ground state.", "r²SCAN+U can choose the wrong magnetic order, or give one to a crystal that really has none.", "A U can give moments to a compound with one d electron that really has none, as it does the metal SrVO₃, and VO₂, whose ions really pair.", "With a U, an order of the d orbitals can distort a crystal far more than it really does."], "caution": "Some of these results are doubtful; see the notes after them.", "values": {"curie_temperature_K": null}, "structure": {"cell": {"a": 16.951, "b": 5.696, "c": 5.593, "beta": 109.23}, "sites": [["Sr", "4a", 0, 0.2329, 0], ["Sr", "4a", 0.2154, 0.2668, 0.2175], ["Ti", "4a", 0.1074, 0.25, 0.6099], ["Ti", "4a", 0.3577, 0.1824, 0.8215], ["O", "4a", 0.102, 0.4917, 0.3604], ["O", "4a", 0.1136, 0.0057, 0.8569], ["O", "4a", 0.245, 0.2818, 0.7524], ["O", "4a", 0.3579, 0.1316, 0.4718], ["O", "4a", 0.4707, 0.2814, 0.9789]], "relaxed_in": "r²SCAN+U (U = 1.4 eV on Ti)", "starting_structure": "a calculated one from the Materials Project"}, "ground_state": {"method": "r²SCAN+U", "program": "dft", "energy_above_hull_meV_per_atom": 60, "magnetic_order": "ferromagnetic", "kind_of_order_is_decided_in_this_method": false}, "notes_on_the_results": {"notes": ["Since this calculation closes the gap, none of the figures below is given as a value.", "In this calculation it is a metal, although the ground state has a gap, so what follows are a metal's couplings and may be far from the insulator's. Its spins are Ti1 0.94 and Ti2 1.06 μB, with what they induce around them.", "The chief couplings in meV, each with the first atom's number of such neighbours: Ti2–Ti2 +12.3 (2 at 3.48 Å), −5.3 (2 at 5.59 Å); Ti1–Ti1 +18.3 (4 at 3.99 Å); Ti1–Ti2 +10.5 (1 at 4.03 Å), −1.1 (1 at 4.03 Å), −5.4 (1 at 5.36 Å), −0.8 (1 at 5.36 Å), +1.6 (1 at 5.58 Å), 0.0 (1 at 5.58 Å). They are chosen by strength, number and nearness, and the strongest left out is Ti1–Ti1 −1.7 (2 at 7.98 Å), +0.2 (2 at 7.98 Å).", "All of one atom's couplings add up to: Ti1 +74.3, Ti2 +21.7 meV. The model fades them out between 7 and 14 Å, and each sum is of the faded ones, though the chief couplings are given whole.", "Cooled in UppASD, the model ends in a spiral or canted state, 0.09 meV per spin below this order. That gain is 0.4% of the cooled state's energy. In that state the Ti1–Ti2 pairs at 4.03 Å that are parallel in this order have a mean cosine of +0.78, and the Ti2–Ti2 pairs at 5.59 Å that are parallel in this order have a mean cosine of +0.47.", "In a classical Monte Carlo (UppASD) the cooled state orders at 117 K, against 266 K in mean field. That state isn't the collinear order that was calculated. Moments this small change their size as they turn, which the model leaves out, so the temperatures may be wrong by a factor of two or more. The Curie–Weiss temperature is +174 K.", "The remaining notes are on the crystal's structure and ground state.", "The crystal's relaxation began in space group Ima2 with 18 atoms in the primitive cell, and didn't keep that symmetry.", "The lowest calculated mixture of competing phases rests on the fitted energy of Ti, with which that metal's compounds are usually off by 0.1 eV for each of its atoms, and seldom by over 0.3. Alloys and other metal-rich compounds of Ti are left out in r²SCAN+U, and one of them might lower the mixture.", "The magnetic order is undecided, since an order that lay near or below parallel spins in rougher runs has no final run on this structure."]}, "run_times": {"this_property": ["r²SCAN single point (18 atoms, 64 k-points, spin-polarised, light settings): 27 s on 16 vCPUs (Intel Xeon).", "r²SCAN single point with exchange couplings (18 atoms, 405 k-points, spin-polarised): 30 min on 32 vCPUs (AMD EPYC).", "UppASD, classical Heisenberg Monte Carlo temperature scan with the model's ground state (4 spins and 356 couplings per cell, supercells of some thousands of spins): 61 s on 16 vCPUs (AMD EPYC).", "Together these used 16 vCPU-hours."]}}